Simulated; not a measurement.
{"formula": "K2LiVO4", "space_group": "Cmc2_1", "property": "spin–orbit splittings at the band edges", "method": {"name": "r²SCAN with spin–orbit coupling", "program": "dft", "known_error": "In our tests on 11 semiconductors with no atom heavier than tellurium, r²SCAN's split-off energies were typically 5% under the measured ones (in Carrier and Wei, arXiv:cond-mat/0403409), while its gaps are usually too narrow, and its spin splittings have had only one test against measurement (Sakano et al., arXiv:1205.3005)."}, "notes": ["The bands, and so the gap, were made self-consistent with spin–orbit coupling, with no atom moved.", "Coordinates of k are in the reciprocal axes of the conventional cell.", "The remaining notes are on the crystal's structure and ground state.", "In a chromate or an alkali metal's vanadate, the gap in r²SCAN can be too wide, as four were by 15 to 23% in our tests."], "caution": "The crystal's structure or ground state is in some doubt; see the notes after the results.", "values": {"r²SCAN_gap_without_the_coupling_eV": 4.35, "r²SCAN_gap_with_the_coupling_eV": 4.35, "valence_top_at": "zone-boundary point k = (0, 1, 0)", "conduction_bottom_at": "zone-boundary point k = (0.5, 0.5, 0)", "valence_spin_splitting_meV": 0, "valence_spin_splitting_coefficient_α_eV_Å": "under 0.05", "conduction_spin_splitting_meV": 0, "conduction_spin_splitting_coefficient_α_eV_Å": "under 0.05"}, "structure": {"cell": {"a": 5.738, "b": 11.442, "c": 7.535}, "sites": [["K", "4a", 0, 0.0564, 0], ["K", "4a", 0, 0.4015, 0.1401], ["Li", "4a", 0, 0.1984, 0.4189], ["V", "4a", 0, 0.3157, 0.7032], ["O", "4a", 0, 0.1662, 0.6807], ["O", "4a", 0, 0.3665, 0.4898], ["O", "8b", 0.241, 0.3679, 0.8104]], "relaxed_in": "r²SCAN", "starting_structure": "a calculated one from the Open Quantum Materials Database"}, "ground_state": {"method": "r²SCAN", "program": "dft", "energy_above_hull_meV_per_atom": 10, "magnetic_order": "none"}, "notes_on_the_results": {"notes": ["Without the coupling, neither edge is a threefold level that lies clear of the other bands, so no split-off energy is given.", "Spins at the valence edge: the band's two branches lie within 1 meV of each other. Near the zone-boundary point k = (0, 1, 0) they have no splitting that is linear in k, or one with a coefficient under 0.05 eV Å.", "Spins at the conduction edge: the band's two branches lie within 1 meV of each other. Near the zone-boundary point k = (0.5, 0.5, 0) they have no splitting that is linear in k, or one with a coefficient under 0.05 eV Å. The fit gives about 0.006, which is too small to be resolved here.", "The remaining notes are on the crystal's structure and ground state.", "The crystal lies 10 meV per atom above another structure of this formula, a measured one (COD 1540260) in space group C2/m."]}, "run_times": {"this_property": ["r²SCAN+SOC single point with band energies (16 atoms, 45 k-points, with a search for the band edges over many further k-points): 54 s on 16 vCPUs (Intel Xeon)."]}}